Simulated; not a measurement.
{"formula": "TiV5Mo6", "space_group": "Immm", "property": "orbital make-up of the electronic states", "method": {"name": "r²SCAN, with Löwdin's projections of the states", "program": "our DFT code", "known_error": "In our tests on 61 crystals, our DFT code and VASP agreed within 0.05 eV on a centre and 1 point on a share nine times in ten, but another choice of orbitals often changes a share by 10 to 60% of itself, and typically moves a centre by 0.1 eV, or by 0.3 for an early metal's d and 0.7 for a metal's p."}, "notes": ["Our DFT code projects the states on free atoms' orbitals, made orthogonal by Löwdin's method, and our own script averages over energy, so counts and shares are approximate.", "A shell's centre is the mean energy of the middle 80% of its filled states, over all its element's atoms, and its marks are the means around their 10% and 90% points. Its count includes its share of the bonds, so a formally empty shell has one too.", "Energies are from the Fermi level, and states are counted down to −17 eV. A shell may have gaps between its marks, so its centre is a mean and needn't be a level. Weight in a distant band can pull a mark far out, and the centre too.", "Densities of states are of both spins, and are converged to about 5%, except beside narrow peaks and in dips. Those at the Fermi level are averaged over about 0.1 eV, so beside a steep edge they take in its tail.", "The rest of the states lies in shells that aren't named, such as most elements' outer s, or in no orbital, as between the atoms. Most metals' empty p shells aren't projected on, so their neighbours' counts and shares take in part of that weight."], "structure": {"cell": {"a": 4.345, "b": 6.146, "c": 13.024}, "sites": [["Ti", "2a", 0, 0, 0], ["V", "2d", 0.5, 0, 0.5], ["V", "4i", 0, 0, 0.3331], ["V", "4j", 0.5, 0, 0.1667], ["Mo", "4h", 0, 0.2449, 0.5], ["Mo", "8l", 0, 0.2525, 0.1688]], "relaxed_in": "r²SCAN", "starting_structure": "a calculated one from the Alexandria database"}, "values": {"filled_shells": {"Ti 3d": {"electrons_per_atom": 2.9, "centre_eV": -1.54, "lower_mark_eV": -3.5, "upper_mark_eV": -0.2}, "V 3d": {"electrons_per_atom": 3.9, "centre_eV": -1.56, "lower_mark_eV": -3.4, "upper_mark_eV": -0.3}, "Mo 4d": {"electrons_per_atom": 5.4, "centre_eV": -2.05, "lower_mark_eV": -3.7, "upper_mark_eV": -0.5}}, "states_at_the_fermi_level_per_eV_per_atom": 0.88, "mean_states_per_eV_per_atom_in_ranges_from_the_fermi_level": {"−1.5 to 0 eV": 1.4, "−0.3 to 0 eV": 1.29, "0 to 0.3 eV": 0.64, "0 to 1.5 eV": 0.58}, "shares_at_the_fermi_level_percent": {"Mo 4d": 39, "V 3d": 34, "Ti 3d": 10, "the rest": 17}, "states_at_the_fermi_level_per_eV_per_atom_of_its_element": {"Ti 3d": 1.09, "V 3d": 0.72, "Mo 4d": 0.68}}, "ground_state": {"method": "r²SCAN", "program": "our DFT code", "energy_above_hull_meV_per_atom": 27, "magnetic_order": "none"}, "notes_on_the_results": {"notes": ["Within 1.5 eV of the Fermi level the density of states, per eV and atom and averaged over about 0.1 eV, is highest (1.76) at −0.50 eV. Within 1.5 eV of the Fermi level it is lowest (0.44) at +0.80 eV."]}, "run_times": {"this_property": ["Our DFT code, r²SCAN single point with density of states (12 atoms, 9×9×9 k-mesh, 16×16×16 k-mesh for the density of states): 53 s on 16 vCPUs (AMD EPYC)."]}}